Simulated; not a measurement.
{"formula": "MgNiP2O7", "space_group": "P2_1/c", "property": "band gap and magnetic moments under pressure", "method": {"name": "r²SCAN+U (U = 2.4 eV on Ni), from cells of slightly less and more volume with the shape and atoms relaxed, at 0 K", "program": "dft", "known_error": "In our tests of r²SCAN on nine mostly stiff crystals without moments, the gap's dE/d ln V was on average 1.0 eV from the measured one and its dE/dP 7 meV per GPa, though a soft crystal's error per GPa can be many times that, and those tests say nothing of a magnet's slopes."}, "notes": ["The remaining notes are on the crystal's structure and ground state.", "In our tests on oxides of divalent Mn or Ni, the gap in r²SCAN with a U was mostly too narrow, by up to 1.8 eV.", "r²SCAN+U can choose the wrong magnetic order, or give one to a crystal that really has none."], "structure": {"cell": {"a": 6.95, "b": 8.294, "c": 9.034, "beta": 113.96}, "sites": [["Mg", "4e", 0.1951, 0.0568, 0.3214], ["Ni", "4e", 0.2706, 0.0759, 0.8909], ["P", "4e", 0.0274, 0.7259, 0.9658], ["P", "4e", 0.4398, 0.7291, 0.2575], ["O", "4e", 0.0229, 0.0904, 0.6584], ["O", "4e", 0.0504, 0.6108, 0.3976], ["O", "4e", 0.1264, 0.2328, 0.4524], ["O", "4e", 0.2475, 0.6675, 0.0976], ["O", "4e", 0.3801, 0.2369, 0.2981], ["O", "4e", 0.3841, 0.614, 0.8116], ["O", "4e", 0.4771, 0.5925, 0.3798]], "relaxed_in": "r²SCAN+U (U = 2.4 eV on Ni)", "starting_structure": "a calculated one from the Materials Project"}, "values": {"gap_slope_with_pressure_meV_per_GPa": 46.7, "gap_slope_with_log_volume_eV": -5.83, "least_direct_gap_slope_with_log_volume_eV": -5.72, "log_moment_slope_with_log_volume": 0.0, "hydrostatic_bulk_modulus_GPa": 125}, "ground_state": {"method": "r²SCAN+U", "program": "dft", "energy_above_hull_meV_per_atom": 1, "band_gap_eV": 4.43, "magnetic_order": "antiferromagnetic"}, "notes_on_the_results": {"notes": ["With 2% less and more volume (steps of 0.02 in ln V), and the shape and atoms relaxed, in the same magnetic order, the pressure changes by +2.62 and −2.37 GPa, which is a bulk modulus of 125 GPa. Each 1% of volume changes a by 0.24%, b by 0.37% and c by 0.31%, and the angles too.", "The r²SCAN+U gap changes by +113 meV when squeezed and by −120 meV when stretched, so dE/d ln V is −5.83 eV and dE/dP is 46.7 meV per GPa.", "The least direct gap changes by +112 meV when squeezed and by −117 meV when stretched, so its dE/d ln V is −5.72 eV and its dE/dP is 45.8 meV per GPa.", "The integral of the spin density's size, which is 0.18 μB per atom, changes by 0.00% when squeezed and by −0.01% when stretched, so d ln m/d ln V is 0.00."]}, "run_times": {"this_property": ["r²SCAN+U relaxation in a fixed cell, 7 runs (88 atoms, 48 k-points, spin-polarised): from 98 s (6 steps) to 5.3 min (5 steps) on 16 vCPUs, summing to 27 min.", "r²SCAN+U single point with band energies, 3 runs (88 atoms, 48 k-points, bands at 24 k-points, spin-polarised): 58 s to 2.1 min each on 16 vCPUs, summing to 4.5 min.", "Together these used 8.3 vCPU-hours."]}}